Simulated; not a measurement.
{"material": "amorphous Ge₃₄As₃₂Te₃₄", "family": "selector and phase-change alloys", "design": {"base": "Ge", "second": "Te", "second_percent": 34, "third": "As", "third_percent": 32, "fourth": null, "fourth_percent": 0}, "nominal_atomic_percent": {"As": 32.0, "Ge": 34.0, "Te": 34.0}, "method": "One cell of this glass, which learned potentials quenched from the melt and DFT then relaxed. One cell's values scatter about the glass's. The melts were cooled under a load, which was chosen to bring six trial glasses near their measured densities. So fast a quench leaves more disorder than a real glass has, and the composition may really crystallise or unmix. VASP then calculated the cells in r²SCAN+rVV10 at one k-point, without spin. A cell counts as relaxed if no force is over 0.15 eV/Å. A learned potential proposes how the ions follow a strain or a field, and directions in which it slides are pinned. That can leave one cell's modulus a fifth too high. The moduli are Voigt's averages, an upper bound. Neighbours are counted within 0.4 Å of the sum of their covalent radii but not across four-membered rings, and their means are over the atoms. The mean bond length averages each kind of bond's median. The formation energy is from the elements' crystals and molecules, whose runs had their own cutoff and k-meshes, with no correction. The electrons' responses are plain r²SCAN's. The spectrum is of independent electrons on a finer mesh, with the empty bands raised by HSE06's shift. Tauc's line is fitted where α is 100,000 to 400,000 per cm. The index is at 1550 nm, from that spectrum alone. The index leaves out the defects' absorption, below the Tauc gap or under 0.25 eV in r²SCAN. A nearly gapless cell's index can be a fifth from the others'.", "check_against_measurements": {"summary": "Against measurements on chalcogenide films and glasses, this method's mean error, and its root-mean-square error in a change, were: density 3% low and 4% (32 cases, and 1 with no value); Young's modulus 14% low and 20% (32 cases); index 7% high and 11% (18 cases); dielectric constant κ 4% high and 24% (8 cases, and 2 with no value); Tauc gap 22% low and 29% (27 cases). Over amorphous materials of all sorts, they were 1% high and 2% for 50 bond lengths, and 1% high and 13% for 53 coordination numbers. Between like materials the Tauc gap did no better than predicting no change. There were too few cases to judge dielectric constant κ. No formation energy or thermal conductivity was compared.", "properties": {"density": {"bar": "met", "least_change_taken_as_resolved": "10%"}, "Young's modulus": {"bar": "missed, with an error in a change of 20%, against a bar of 13% and 44% for predicting no change", "least_change_taken_as_resolved": "22%"}, "refractive index": {"bar": "missed, with an error in a change of 11%, against a bar of 3.5% and 22% for predicting no change", "least_change_taken_as_resolved": "13%"}, "mean bond length": {"bar": "missed, with an error in a change of 2.7% among films, against a bar of 2% and 22% for predicting no change", "least_change_taken_as_resolved": "4%"}, "mean coordination number": {"bar": "missed, with an error in a change of 13% (15% among films), against a bar of 10% and 69% for predicting no change", "least_change_taken_as_resolved": "17%"}}, "failed": {"Tauc gap, between like materials": "an error in a change of 29%, against a bar of 9% and 24% for predicting no change"}}, "atoms_in_the_cell": {"As": 32, "Ge": 34, "Te": 34}, "density_g_per_cm3": 5.164, "youngs_modulus_gpa": 26.091, "mean_coordination": 3.02, "mean_bond_length_angstrom": 2.584, "formation_energy_ev_per_atom": 0.093, "bulk_modulus_gpa": 21.772, "shear_modulus_gpa": 10.033, "failures": [], "structure_from_the_learned_potential": {"cubic_cell_side_angstrom": 14.318, "positions_angstrom": {"As": [[3.569, 5.692, 6.135], [9.009, 4.694, 3.689], [13.541, 13.148, 3.13], [6.89, 6.318, 12.384], [1.588, 6.407, 4.95], [5.191, 8.153, 12.308], [6.199, 11.945, 2.134], [8.637, 9.445, 8.91], [4.388, 0.92, 0.778], [9.861, 0.711, 8.06], [9.162, 1.185, 5.743], [10.104, 3.228, 0.965], [7.45, 5.735, 0.412], [5.627, 4.049, 0.523], [8.105, 0.377, 14.119], [1.191, 11.92, 13.796], [3.423, 6.361, 12.226], [13.153, 1.716, 6.136], [3.822, 1.016, 12.688], [12.62, 10.221, 10.17], [9.864, 13.006, 0.198], [5.106, 4.547, 12.423], [10.639, 12.546, 12.186], [8.842, 9.015, 11.384], [1.62, 4.159, 5.977], [12.322, 0.478, 8.151], [7.476, 11.334, 7.701], [4.019, 5.209, 1.974], [8.547, 12.436, 10.905], [7.205, 2.187, 10.573], [13.163, 4.836, 3.437], [4.71, 8.841, 0.341]], "Ge": [[12.651, 7.477, 7.326], [3.311, 6.827, 0.309], [0.14, 14.099, 5.243], [10.591, 1.683, 11.779], [8.426, 0.416, 11.661], [0.506, 8.107, 6.318], [14.273, 8.351, 13.13], [14.291, 10.689, 2.738], [2.806, 13.13, 12.297], [0.916, 10.302, 5.122], [11.171, 13.933, 2.667], [3.701, 13.133, 7.156], [5.987, 13.417, 0.188], [8.913, 8.033, 6.528], [7.624, 13.408, 5.565], [10.79, 10.621, 8.594], [11.099, 3.464, 3.213], [2.379, 2.773, 9.686], [8.55, 11.465, 1.675], [2.659, 13.965, 2.083], [8.002, 3.443, 5.543], [6.584, 7.751, 1.494], [13.088, 4.161, 13.124], [12.346, 7.831, 9.789], [4.235, 2.237, 6.654], [11.301, 1.336, 4.503], [9.138, 3.111, 9.158], [1.701, 12.361, 10.127], [3.282, 6.181, 8.565], [14.146, 4.722, 1.129], [10.958, 10.173, 11.966], [10.131, 6.413, 4.994], [3.767, 9.54, 7.784], [9.341, 12.617, 8.553]], "Te": [[6.107, 7.281, 3.993], [2.461, 11.296, 1.752], [2.084, 3.424, 1.782], [0.287, 0.371, 1.3], [1.843, 0.414, 8.608], [9.938, 11.912, 3.858], [12.134, 9.374, 14.138], [11.277, 9.496, 6.234], [8.898, 3.771, 11.948], [1.5, 8.626, 8.65], [0.795, 7.286, 1.129], [12.053, 7.197, 3.335], [6.291, 14.271, 3.429], [11.863, 1.676, 14.095], [10.955, 5.46, 14.159], [0.575, 4.292, 8.434], [11.596, 5.175, 6.839], [7.658, 4.894, 7.668], [0.024, 12.053, 6.87], [2.662, 0.338, 4.612], [10.036, 6.866, 10.549], [1.903, 2.799, 12.298], [5.958, 0.327, 7.576], [5.666, 3.078, 4.539], [1.937, 9.845, 12.361], [4.205, 11.551, 9.374], [14.082, 6.511, 11.302], [12.618, 2.224, 10.172], [7.269, 9.592, 5.131], [5.514, 7.767, 8.448], [4.705, 3.772, 8.932], [8.855, 8.965, 1.056], [3.568, 10.291, 5.276], [5.188, 11.998, 12.505]]}}, "structure_relaxed_by_dft": {"cubic_cell_side_angstrom": 14.358, "positions_angstrom": {"As": [[3.516, 5.731, 6.096], [9.004, 4.709, 3.657], [13.547, 13.296, 2.948], [6.84, 6.318, 12.326], [1.539, 6.426, 4.88], [5.123, 8.153, 12.317], [6.24, 12.067, 2.214], [8.567, 9.511, 8.98], [4.468, 0.961, 0.745], [9.852, 0.74, 8.075], [9.159, 1.172, 5.759], [10.168, 3.32, 0.86], [7.493, 5.761, 0.301], [5.708, 4.04, 0.492], [8.195, 0.369, 14.216], [1.221, 11.968, 13.752], [3.369, 6.318, 12.349], [13.142, 1.754, 6.135], [3.842, 0.994, 12.704], [12.61, 10.206, 10.233], [9.855, 12.96, 0.215], [5.063, 4.517, 12.453], [10.697, 12.496, 12.275], [8.886, 8.929, 11.463], [1.575, 4.189, 5.999], [12.314, 0.427, 8.106], [7.467, 11.432, 7.878], [4.195, 5.218, 2.053], [8.617, 12.449, 10.993], [7.246, 2.233, 10.71], [13.165, 4.809, 3.52], [4.743, 8.831, 0.325]], "Ge": [[12.63, 7.513, 7.289], [3.361, 6.802, 0.393], [0.048, 14.151, 5.149], [10.645, 1.65, 11.809], [8.462, 0.385, 11.736], [0.425, 8.133, 6.238], [14.289, 8.263, 13.239], [14.328, 10.817, 2.712], [2.935, 13.111, 12.288], [0.863, 10.366, 5.102], [11.131, 14.009, 2.579], [3.644, 13.188, 7.237], [6.07, 13.459, 0.205], [8.814, 8.058, 6.537], [7.561, 13.488, 5.583], [10.755, 10.635, 8.659], [11.09, 3.49, 3.165], [2.486, 2.836, 9.775], [8.562, 11.434, 1.723], [2.716, 14.1, 2.059], [8.09, 3.468, 5.584], [6.625, 7.748, 1.46], [13.29, 4.086, 13.214], [12.399, 7.834, 9.752], [4.237, 2.293, 6.701], [11.273, 1.347, 4.475], [9.194, 3.107, 9.32], [1.723, 12.388, 10.155], [3.246, 6.145, 8.586], [14.325, 4.654, 1.243], [10.99, 10.093, 12.056], [10.079, 6.573, 4.847], [3.764, 9.524, 7.77], [9.384, 12.692, 8.623]], "Te": [[6.036, 7.382, 3.956], [2.435, 11.445, 1.712], [2.199, 3.533, 2.273], [0.382, 0.514, 1.237], [1.805, 0.451, 8.71], [10.125, 11.866, 3.802], [12.257, 9.471, 14.27], [11.209, 9.535, 6.274], [8.977, 3.768, 12.1], [1.465, 8.609, 8.583], [0.821, 7.266, 1.216], [12.082, 7.178, 3.231], [6.396, 0.136, 3.375], [11.926, 1.683, 14.141], [11.178, 5.501, 14.063], [0.569, 4.267, 8.526], [11.516, 5.265, 6.706], [7.724, 4.858, 7.78], [14.229, 12.126, 6.796], [2.645, 0.294, 4.626], [10.052, 6.89, 10.349], [1.891, 2.738, 12.436], [5.935, 0.316, 7.604], [5.712, 3.152, 4.633], [1.871, 9.823, 12.388], [4.222, 11.525, 9.395], [14.085, 6.437, 11.348], [12.701, 2.075, 10.219], [7.204, 9.684, 5.135], [5.495, 7.721, 8.413], [4.902, 3.865, 8.928], [8.925, 8.922, 1.138], [3.517, 10.326, 5.28], [5.332, 12.028, 12.537]]}}, "run_times": ["melt and quench on a learned NEP in LAMMPS, and an anneal on PET-MAD-S 1.6, 6 runs (100 atoms): 931 to 1,310 s each on 4 vCPUs (AMD EPYC).", "r²SCAN+rVV10 relaxation in VASP, 6 runs (100 atoms): 529 to 937 s each on 16 vCPUs (AMD EPYC, Intel Xeon).", "r²SCAN response to a field in VASP, 3 runs (100 atoms): 1,293 to 2,306 s each on 16 vCPUs (AMD EPYC, Intel Xeon).", "r²SCAN+rVV10 force constants in VASP, 3 runs (100 atoms): 515 to 688 s each on 16 vCPUs (AMD EPYC).", "r²SCAN+rVV10 elastic constants in VASP, 6 runs (100 atoms): 848 to 1,078 s each on 16 vCPUs (AMD EPYC, Intel Xeon).", "HSE06 levels in VASP, 4 runs (100 atoms): 180 to 231 s each on 16 vCPUs (AMD EPYC, Intel Xeon).", "r²SCAN optical spectrum in VASP, 4 runs (100 atoms): 348 to 593 s each on 16 vCPUs (AMD EPYC, Intel Xeon).", "r²SCAN response to a field in VASP, with no result: 90 s on 16 vCPUs (AMD EPYC)."]}